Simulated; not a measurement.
{"formula": "ZrTiIr2Bi2", "space_group": "Pm", "property": "relaxed structure and formation energy", "method": {"name": "r²SCAN", "program": "dft", "known_error": "On compounds other than oxides and halides in our tests, it missed measured formation enthalpies by 0.06 eV per atom and volumes by 1.6% on average. Its competing phases and elements may have used any of our builds. Put on one zero, their energies agreed within 0.13 meV per atom in nine of ten, but about one magnetic run in fifty ended in another state."}, "notes": ["A learned potential took the relaxation's first steps, and DFT finished it. No distortion of lower symmetry was looked for, except any that an order of spins or orbitals brings, so the crystal may be unstable against one.", "The values with spin–orbit coupling rest on a further run, with no atom moved. All the others leave it out. In our tests on four compounds of Pb, formation energies lay 0.12 eV per atom below measured enthalpies on average without the coupling, and 0.03 below with it.", "The hull is built from a list of measured and predicted phases of these elements, in the same method. Most of those were relaxed by a learned potential and then loosely by DFT, which in a few left the potential's cell as it was.", "In our tests the cohesive energies of 22 transition metals missed by 0.4 eV per atom on average, and a compound carries its elements' errors in proportion.", "Without spin–orbit coupling, which lowers free atoms of Tl, Pb, Bi and Po, the cohesive energy is too high.", "A label such as Zr1 counts that element's sites, in the structure's order.", "Our list of phases has no other structure of this formula, so none was compared."], "caution": "Some of these results are doubtful; see the notes after them.", "values": {"formation_energy_eV_per_atom": -0.665, "energy_above_hull_meV_per_atom": 48, "cohesive_energy_eV_per_atom": 5.53, "band_gap_eV": 0.74, "gap_is_direct": true, "least_direct_gap_eV": 0.74, "density_g_per_cm3": 12.16, "volume_Å3_per_atom": 21.42, "magnetic_order": "none", "formation_energy_with_spin_orbit_eV_per_atom": -0.601, "band_gap_with_spin_orbit_eV": 0.64, "least_direct_gap_with_spin_orbit_eV": 0.64, "dimensions_of_bonding": 3, "is_polar": true, "nearest_neighbours_Å": {"Ti–Ir": 2.69, "Ir–Bi": 2.7, "Zr–Ir": 2.75}, "neighbours": {"Zr1, Zr2, Zr3 and Zr4": "4 Ir at 2.75 to 2.81 Å and 6 Bi at 3.15 to 3.25 Å", "Ti1, Ti2, Ti3 and Ti4": "4 Ir at 2.69 to 2.75 Å and 6 Bi at 3.12 to 3.21 Å", "Ir1, Ir3 and Ir7": "4 Bi at 2.70 to 2.76 Å, 3 Ti at 2.71 to 2.75 Å and 1 Zr at 2.79 to 2.81 Å", "Ir2": "4 Zr (1 at 2.75, 2 at 2.76 and 1 at 2.77 Å) and 4 Bi (2 at 2.78, 1 at 2.79 and 1 at 2.80 Å)", "Ir4, Ir6 and Ir8": "4 Bi at 2.71 to 2.78 Å, 2 Ti at 2.71 to 2.75 Å and 2 Zr at 2.77 to 2.79 Å", "Ir5": "1 Ti at 2.69 Å, 4 Bi (2 at 2.75, 1 at 2.76 and 1 at 2.83 Å) and 3 Zr (2 at 2.76 and 1 at 2.79 Å)", "Bi1": "4 Ir (1 at 2.71, 2 at 2.75 and 1 at 2.79 Å), 2 Ti at 3.17 Å and 4 Zr (1 at 3.18, 1 at 3.19 and 2 at 3.20 Å)", "Bi2 and Bi8": "4 Ir at 2.70 to 2.76 Å, 2 Zr at 3.15 to 3.20 Å and 4 Ti at 3.12 to 3.19 Å", "Bi3 and Bi6": "4 Ir at 2.73 to 2.83 Å, 3 Ti at 3.14 to 3.17 Å and 3 Zr at 3.20 to 3.25 Å", "Bi4": "4 Ir (2 at 2.70 and 2 at 2.73 Å), 5 Ti (1 at 3.13, 2 at 3.17 and 2 at 3.18 Å) and 1 Zr at 3.18 Å", "Bi5": "4 Ir (2 at 2.77 and 2 at 2.78 Å), 1 Ti at 3.13 Å and 5 Zr (2 at 3.18, 2 at 3.19 and 1 at 3.24 Å)", "Bi7": "4 Ir at 2.78 Å, 4 Zr (2 at 3.17 and 2 at 3.18 Å) and 2 Ti at 3.20 and 3.21 Å"}, "lowest_mixture_of_other_formulas": [{"formula": "ZrIrBi", "space_group": "F-43m", "share_of_atoms": 0.5, "formation_energy_eV_per_atom": -0.788, "structure_is_by_analogy": true}, {"formula": "TiIr", "space_group": "Cmmm", "share_of_atoms": 0.333, "formation_energy_eV_per_atom": -0.957, "structure_is_from": "OQMD"}, {"formula": "Bi", "share_of_atoms": 0.167}], "energy_above_that_mixture_meV_per_atom": 48}, "structure": {"cell": {"a": 8.989, "b": 4.499, "c": 13.483, "beta": 109.46}, "sites": [["Zr", "1a", 0, 0, 0], ["Zr", "1a", 0.2502, 0, 0.501], ["Zr", "1a", 0.5015, 0, 0], ["Zr", "1b", 0.3767, 0.5, 0.2512], ["Ti", "1a", 0.7536, 0, 0.5036], ["Ti", "1b", 0.1247, 0.5, 0.75], ["Ti", "1b", 0.6269, 0.5, 0.75], ["Ti", "1b", 0.8771, 0.5, 0.2538], ["Ir", "1a", 0.0608, 0, 0.6283], ["Ir", "1a", 0.3147, 0, 0.1255], ["Ir", "1a", 0.5683, 0, 0.6267], ["Ir", "1a", 0.8142, 0, 0.1296], ["Ir", "1b", 0.1828, 0.5, 0.3753], ["Ir", "1b", 0.4378, 0.5, 0.8705], ["Ir", "1b", 0.6947, 0.5, 0.3798], ["Ir", "1b", 0.9348, 0.5, 0.8715], ["Bi", "1a", 0.1233, 0, 0.2509], ["Bi", "1a", 0.3757, 0, 0.7486], ["Bi", "1a", 0.6315, 0, 0.2556], ["Bi", "1a", 0.8749, 0, 0.7498], ["Bi", "1b", 0.2494, 0.5, 0.9965], ["Bi", "1b", 0.5049, 0.5, 0.5027], ["Bi", "1b", 0.751, 0.5, 0.0014], ["Bi", "1b", 0.9999, 0.5, 0.5044]], "relaxed_in": "r²SCAN", "before_relaxation": {"source": "a calculated one from the Open Quantum Materials Database", "space_group": "Pm", "cell": {"a": 9.038, "b": 4.525, "c": 13.56, "beta": 109.47}, "sites": [["Zr", "1a", 0, 0, 0], ["Zr", "1a", 0.2505, 0, 0.5013], ["Zr", "1a", 0.5014, 0, 0.0001], ["Zr", "1b", 0.3769, 0.5, 0.2515], ["Ti", "1a", 0.7536, 0, 0.5036], ["Ti", "1b", 0.1246, 0.5, 0.7499], ["Ti", "1b", 0.6268, 0.5, 0.7502], ["Ti", "1b", 0.8771, 0.5, 0.2537], ["Ir", "1a", 0.0607, 0, 0.6282], ["Ir", "1a", 0.3147, 0, 0.1257], ["Ir", "1a", 0.5683, 0, 0.6271], ["Ir", "1a", 0.8142, 0, 0.1296], ["Ir", "1b", 0.1832, 0.5, 0.3756], ["Ir", "1b", 0.4376, 0.5, 0.8706], ["Ir", "1b", 0.6947, 0.5, 0.3799], ["Ir", "1b", 0.9348, 0.5, 0.8714], ["Bi", "1a", 0.1233, 0, 0.2511], ["Bi", "1a", 0.3755, 0, 0.7487], ["Bi", "1a", 0.6317, 0, 0.2557], ["Bi", "1a", 0.8749, 0, 0.7497], ["Bi", "1b", 0.2494, 0.5, 0.9966], ["Bi", "1b", 0.5053, 0.5, 0.5031], ["Bi", "1b", 0.7509, 0.5, 0.0013], ["Bi", "1b", 1, 0.5, 0.5045]]}}, "notes_on_the_results": {"notes": ["The formation energy is relative to ω-Zr (lower in r²SCAN than its usual form), ω-Ti (lower in r²SCAN than its usual form), fcc Ir and rhombohedral Bi.", "No moments survive from a start with parallel spins.", "The band gap is direct, at Γ.", "Spin–orbit coupling changes the gap by at most a third, and on average narrows the direct gaps by under a third of the least one, so the bands are taken not to be inverted by it. Its band edges weren't searched for again with spin–orbit coupling, so its gap with that may be too wide.", "Spin–orbit coupling narrows the gap in r²SCAN little, if at all. In our tests on such compounds of Pb, Bi or Po, that gap was typically 20 to 30% narrower than HSE06's, which may itself be too wide."]}, "run_times": {"relaxation_and_ground_state": ["The learned potential PET-MAD, first guess at the structure, which DFT may not use (24 atoms): 14 s on 4 vCPUs (AMD EPYC).", "r²SCAN single point, 2 runs (24 atoms): 53 s (24 k-points) and 91 s (18 k-points, spin-polarised) on 4 vCPUs (Intel Xeon).", "r²SCAN single point, 2 runs (24 atoms): 35 s (72 k-points) and 43 s (96 k-points) on 16 vCPUs (Intel Xeon).", "r²SCAN relaxation (24 atoms, 48 k-points, 5 steps): 52 s on 16 vCPUs (Intel Xeon).", "r²SCAN single point with band energies, 2 runs (24 atoms, 48 k-points): 43 s (bands at 5 k-points) and 96 s (bands at 108 k-points) on 16 vCPUs (Intel Xeon).", "r²SCAN+SOC single point with band energies (24 atoms, 24 k-points, bands at 11 k-points): 96 s on 16 vCPUs (Intel Xeon).", "Together these used 1.8 vCPU-hours."]}}